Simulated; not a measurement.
{"title": "CHF₃ breaking its C–F bond, on bare diamond(100), with symmetric dimers (2×1)", "sort": "an etchant's dissociation", "process": "chemical etching, by neutral molecules or atoms in a vacuum, with no ions, light or solvent", "equation": "the surface + CHF₃(g) → CF₂ (near the surface, with no covalent bond to it) + F (on 1 C) + H (on 1 C)", "notation": "A star marks an atom that is bound to the rest of the solid, a dot a dangling bond, and (g) one molecule or atom in the gas.", "surface": "bare diamond(100), with symmetric dimers (2×1).", "molecules": ["CHF₃, trifluoromethane"], "series": [{"series": "A molecule breaks one of its bonds on a bare surface (the surface: bare diamond(100), with symmetric dimers (2×1))", "what_changes": "the etchant", "here": "CHF₃"}, {"series": "A molecule breaks one of its bonds on a bare surface (the etchant: CHF₃)", "what_changes": "the surface and its site", "here": "bare diamond(100), with symmetric dimers (2×1)"}], "method": {"slab": "The slab was cut from the bulk crystal, with 8 atomic layers and a back of H-ended dimers. The lowest 3 layers and their H are held. For this record DFT relaxed all but the 64 held atoms of the slab's 144 (C₁₂₈H₁₆), in a periodic cell of 10.06 by 10.06 Å at 90° (1.01 nm²) that is 25 Å high. The cell's sides and the held atoms' places were set beforehand, with our DFT code, another plane-wave PAW code.", "dft": "Plane-wave PAW DFT in VASP 6.6.1, with a cutoff of 500 eV, a 2×2 mesh of k-points shifted from Γ by 0.5 and 0.5 of a step, Gaussian smearing of 0.01 eV and a dipole correction. Each gas is one molecule in a box, at the same cutoff. The PAW datasets are VASP's C_GW_new, F_GW_new and H_GW, whose projectors are applied in real space on slabs. Structures were converged on r²SCAN+rVV10's own forces, to 0.03 eV/Å unless a doubt says otherwise, by our optimiser, in which a learned potential only chooses the next point. Each energy is then a single point from a fresh start, with its total moment held at a whole number. Where a closed shell on a slab had orbitals that polarise easily, or a narrow gap, a start with opposed moments was tried too, and a triplet if that won, if the gap was narrow or, in r²SCAN+rVV10, if one atom had filled and empty levels close together. A molecule with a small gap was tried at other total moments. Other methods began from r²SCAN+rVV10's moments, and on a slab kept an open shell's total. The lowest state is given, and that search can miss a lower one. The values in HSE06-D3(BJ), rev-vdW-DF2 and RPBE are such single points on r²SCAN+rVV10's structures, and not those methods' own minima or saddles. RPBE has no dispersion term, so can put a state that dispersion binds, as it does a large adsorbed molecule, far too high. Short launches in RPBE start each run, seed its spins, and print the charges of r²SCAN+rVV10's orbitals, which they then hold still. Their energies and forces, of which VASP can warn, aren't used. HSE06's exact exchange is on VASP's coarser grid (PRECFOCK = Fast), which by an estimate puts about 1% of such cases off by 0.02 to 0.05 eV, or over 10% of a small value.", "search": "Paths were searched with the potential PET-MAD (PET-MAD-S 1.6, learned from r²SCAN without spin), with D3(BJ) added. From 5 choices of reacting atoms it relaxed 112 poses with the bonds half made, tried to climb from 17 of them to saddles, and drove the bonds from 10 other starts, and found 13 paths, repeats included. The choices were of these sorts: with only F drawn to C; with F drawn to C and C to C. 2 of the lowest paths were then tried in DFT. The record gives one that runs downhill from the gas if there is one, and otherwise the lowest, preferring those without side reactions. Each saddle has a negative curvature in DFT, and was followed down on both sides. A lower path, or another reaction altogether, may exist. Any barrier between the gas and the path's start wasn't searched for in DFT. Beside those counts, a second search from 40 new starts, with another learned potential, offered DFT no further path. The lowest product was sought from poses of the whole gas, and then by 164 relaxations in another learned potential, with the fragments set down at random sites or as in like cases' products. DFT relaxed 4 of the forms that those searches gave. The times that are listed leave out those searches' runs on the potentials.", "zero_point_terms": "They are harmonic, from the vibrations of 9 atoms at and around the reacting bonds, with all the others held. DFT's are from central differences of 0.03 Å, which soften the turning of an X–H, so that a free H₂'s or HF's reads up to about 200i cm⁻¹. "}, "known_errors": ["This sort of step hasn't been checked against measurements. Where 17 saddles from the same search were set against experiments, mostly for small molecules on silicon and metals, r²SCAN+rVV10's energy from the gas was off by 0.38 eV on average (70% of their mean size), and too low in 16. These checks, and any counts of repeated searches, are from calculations in our DFT code, another code. The quickest 26 of 28 steps that were searched afresh in both codes had the same sort of outcome, though in one a search found only a part of the path. Their r²SCAN+rVV10 barriers and other energies differed by a mean 0.018 eV (under 2%), and by at most 0.05 eV but for two reaction energies (0.13 and 0.28 eV), whose searches probably found different products. The other 2 weren't compared.", "In a random 44 steps with a whole barrier, a harder search from another seed moved that by a mean 0.04 eV (3%), and lowered no highest saddle by over 0.05 eV, but in two it found only a barrier 0.3 or 0.5 eV (5 or 48%) higher. Of eight with a partial or stray path, it lowered one by 1.05 eV (75% of those barriers' mean). Of 11 with no barrier, it gave a saddle in one. ", "Energies are electronic ones, extrapolated to no smearing, with no zero-point, thermal or entropy terms and no spin–orbit coupling. They hold for this slab and coverage, and the slab's size wasn't varied for this case.", "The usual search tries only some starts, at nearby pairs of sites, so for a dissociation it can miss a much easier route, such as an attack from another side or by a farther atom."], "doubts": ["Some of these results are doubtful; see the notes after them."], "reacting_bonds": {"mechanism_searched": "One C–F bond parts. The halves were drawn towards open atoms of the surface, but are free to end anywhere, or to part further.", "site_and_mechanism": "with only F drawn to C", "bonds_to_break": ["F147–C145"], "pairs_that_the_search_drew_together": ["C113–F147"]}, "outcome": "One saddle was found on the path. At its highest saddle the molecule is also losing an H, so that isn't the saddle of the named bond's plain splitting. The lowest product found with no other bond of the gas parted is CHF₂ (on 1 C) + F (on 1 C).", "values": [{"quantity": "barrier", "definition": "The energy of the saddle less that of the path's start.", "eV": {"r²SCAN+rVV10": 1.71, "HSE06-D3(BJ)": 1.85, "rev-vdW-DF2": 1.66, "RPBE": 1.85}, "agreement": "The slab's 3 methods with dispersion span 0.19 eV, or 11% of r²SCAN+rVV10's value.", "zero_point_term_to_add_eV": {"r²SCAN+rVV10": -0.15}}, {"quantity": "saddle's energy from the gas", "definition": "The energy of the saddle less that of the reactants apart. It's negative where the saddle lies below the gas's level.", "eV": {"r²SCAN+rVV10": 1.43, "HSE06-D3(BJ)": 1.67, "rev-vdW-DF2": 1.44, "RPBE": 1.99}, "agreement": "The slab's 3 methods with dispersion agree on the sign, and span 0.24 eV, or 17% of r²SCAN+rVV10's value. RPBE, without dispersion, has the same sign as r²SCAN+rVV10.", "zero_point_term_to_add_eV": {"r²SCAN+rVV10": -0.12}}, {"quantity": "reverse barrier", "definition": "The energy of the saddle less that of the path's end.", "eV": {"r²SCAN+rVV10": 2.14, "HSE06-D3(BJ)": 2.35, "rev-vdW-DF2": 2.07, "RPBE": 2.32}, "agreement": "The slab's 3 methods with dispersion span 0.28 eV, or 13% of r²SCAN+rVV10's value.", "zero_point_term_to_add_eV": {"r²SCAN+rVV10": -0.08}}, {"quantity": "largest rise", "definition": "Each method's own largest rise from one state to a later one, between the reactants and the products, among the states that it calculated. In r²SCAN+rVV10 it's from the path's start to the saddle.", "eV": {"r²SCAN+rVV10": 1.71, "HSE06-D3(BJ)": 1.85, "rev-vdW-DF2": 1.66, "RPBE": 1.99}, "agreement": "The slab's 3 methods with dispersion span 0.19 eV, or 11% of r²SCAN+rVV10's value.", "zero_point_term_to_add_eV": {"r²SCAN+rVV10": -0.15}}, {"quantity": "adsorption energy", "definition": "The energy of the path's start less that of the reactants apart. It's negative where the gas binds, before it reacts. Only places near the reacting sites were searched.", "eV": {"r²SCAN+rVV10": -0.28, "HSE06-D3(BJ)": -0.18, "rev-vdW-DF2": -0.22, "RPBE": 0.14}, "agreement": "The slab's 3 methods with dispersion agree on the sign, and span 0.10 eV, or 36% of r²SCAN+rVV10's value. RPBE, without dispersion, has the opposite sign to r²SCAN+rVV10.", "zero_point_term_to_add_eV": {"r²SCAN+rVV10": 0.03}}, {"quantity": "reaction energy", "definition": "The energy of the path's end less that of the reactants apart. It's negative where the step releases energy. The product is the minimum in which this path ends, and may not be the lowest.", "eV": {"r²SCAN+rVV10": -0.7, "HSE06-D3(BJ)": -0.69, "rev-vdW-DF2": -0.63, "RPBE": -0.33}, "agreement": "The slab's 3 methods with dispersion agree on the sign, and span 0.07 eV, or 10% of r²SCAN+rVV10's value. RPBE, without dispersion, has the same sign as r²SCAN+rVV10.", "zero_point_term_to_add_eV": {"r²SCAN+rVV10": -0.04}}, {"quantity": "reaction energy to the lowest product found", "definition": "The energy of the same bond's splitting, to the lowest product of a separate search over sites and conformers, which a learned potential proposed and DFT relaxed. No path to that product was calculated. This case's series take this value. In it C145 is bonded to H146, F149, F148 and C116; F147 is bonded to C113.", "eV": {"r²SCAN+rVV10": -3.17, "HSE06-D3(BJ)": -3.08, "rev-vdW-DF2": -2.96, "RPBE": -2.08}, "agreement": "The slab's 3 methods with dispersion agree on the sign, and span 0.21 eV, or 7% of r²SCAN+rVV10's value. RPBE, without dispersion, has the same sign as r²SCAN+rVV10."}], "rate_constants": {"about": "log₁₀ of rates in s⁻¹ over one saddle at one site, by harmonic transition-state theory. Each takes its method's energies, and r²SCAN+rVV10's quantum vibrations of the atoms that the zero-point terms cover, with those under 50 cm⁻¹ raised to that. The spread is that of the methods with dispersion. It isn't the whole error, since tunnelling, other paths, anharmonic motion and the other atoms' entropy are left out. None is given where a barrier is too low for the theory, or from a molecule that the method binds by under 3kT. They haven't been checked against measurements, and aren't rates of growth or etching.", "tables": [{"of": "From the gas over the saddle. It's for a free site and an ideal gas at 1 Torr, and holds while adsorbed molecules mostly desorb again. None is given where they would mostly fill the site.", "rates": [{"celsius": 25, "log10_per_second": {"r²SCAN+rVV10": -21.5, "HSE06-D3(BJ)": -25.4, "rev-vdW-DF2": -21.5, "RPBE": -30.8}, "spread_in_decades": 3.9}, {"celsius": 250, "log10_per_second": {"r²SCAN+rVV10": -11.5, "HSE06-D3(BJ)": -13.7, "rev-vdW-DF2": -11.5, "RPBE": -16.8}, "spread_in_decades": 2.2}, {"celsius": 600, "log10_per_second": {"r²SCAN+rVV10": -5.9, "HSE06-D3(BJ)": -7.3, "rev-vdW-DF2": -5.9, "RPBE": -9.1}, "spread_in_decades": 1.4}]}, {"of": "From the path's start over the saddle. The molecule can desorb instead, so this doesn't rank gases by how readily they react.", "rates": [{"celsius": 25, "log10_per_second": {"r²SCAN+rVV10": -14.9, "HSE06-D3(BJ)": -17.3, "rev-vdW-DF2": -14.0, "RPBE": null}, "spread_in_decades": 3.3}, {"celsius": 250, "log10_per_second": {"r²SCAN+rVV10": -3.5, "HSE06-D3(BJ)": -4.8, "rev-vdW-DF2": -3.0, "RPBE": null}, "spread_in_decades": 1.8}, {"celsius": 600, "log10_per_second": {"r²SCAN+rVV10": 2.6, "HSE06-D3(BJ)": null, "rev-vdW-DF2": null, "RPBE": null}}]}, {"of": "Backwards from the path's end over the saddle.", "rates": [{"celsius": 25, "log10_per_second": {"r²SCAN+rVV10": -23.1, "HSE06-D3(BJ)": -26.8, "rev-vdW-DF2": -21.9, "RPBE": -26.2}, "spread_in_decades": 4.9}, {"celsius": 250, "log10_per_second": {"r²SCAN+rVV10": -8.2, "HSE06-D3(BJ)": -10.3, "rev-vdW-DF2": -7.5, "RPBE": -10.0}, "spread_in_decades": 2.8}, {"celsius": 600, "log10_per_second": {"r²SCAN+rVV10": -0.3, "HSE06-D3(BJ)": -1.5, "rev-vdW-DF2": 0.1, "RPBE": -1.3}, "spread_in_decades": 1.6}]}]}, "notes": ["In rev-vdW-DF2 the atoms' moments differ much from r²SCAN+rVV10's in the surface before the step, the path's start, the saddle and the path's end.", "In RPBE the atoms' moments differ much from r²SCAN+rVV10's in the surface before the step, the path's start, the saddle and the path's end."], "states": {"about": "All of these are r²SCAN+rVV10's, unless a key names another method. An atom's number is its place in the cell, and a bonded neighbour is any atom within about 1.3 times the sum of the covalent radii, which at a saddle can be a mere contact. Energies count from the surface before the step, with any arriving gas far away. An imaginary wavenumber is from DFT's curvature along a direction that the optimiser's model gave, so its size is roughly a lower limit. Stiff vibrations are the harmonic ones above 1300 cm⁻¹, of the atoms around the reacting bonds alone. An atom's moment is that within its Voronoi cell. A slab's gap and edges are those of the whole thin slab at its k-points, surface states and underside included, so they aren't the material's own. Those points omit Γ, so they can overstate even the slab's gap, and serve only to compare states. Where a molecule has no bound empty level, its LUMO is a state of its box. The dipole is the whole cell's, and is positive where its positive end is on top. Bader's charges are from VASP's smooth valence density, in basins that critic2 found, and in tests lay up to 0.23 e from those of our DFT code (about 6% of Si's, and 10% of H's). ", "in_order": [{"state": "the surface before the step", "is": "a minimum", "bonded_neighbours_Å": {"C113": "C116 1.39, C102 1.51, C98 1.51"}, "bader_charges_e": {"C113": -0.01}, "moments_muB": {"cell": 0.0, "C128": -0.36, "C125": 0.36, "C122": 0.35, "C127": -0.35}, "gap_eV": {"r²SCAN+rVV10": 1.83, "HSE06-D3(BJ)": 2.64}, "band_edges_from_the_vacuum_eV": {"r²SCAN+rVV10": {"highest_filled": -5.95, "lowest_empty": -4.12}, "HSE06-D3(BJ)": {"highest_filled": -6.36, "lowest_empty": -3.73}}, "dipole_e_Å": -1.47}, {"state": "the arriving gas", "is": "a molecule of CHF₃", "lengths_Å": {"F147–C145": 1.34}, "stiff_vibrations_per_cm": [1368, 1372, 3106], "bonded_neighbours_Å": {"C145": "H146 1.09, F147 1.34, F149 1.34, F148 1.34", "F147": "C145 1.34"}, "bader_charges_e": {"C145": 1.88, "F147": -0.67}, "homo_lumo_gap_eV": {"r²SCAN+rVV10": 9.81, "HSE06-D3(BJ)": 10.62}}, {"state": "the path's start", "is": "a minimum", "energy_eV": -0.28, "lengths_Å": {"F147–C145": 1.34, "C113–F147": 3.16}, "stiff_vibrations_per_cm": [1360, 1366, 1381, 3114], "bonded_neighbours_Å": {"C113": "C116 1.39, C98 1.51, C102 1.51", "C145": "H146 1.09, F149 1.34, F147 1.34, F148 1.34", "F147": "C145 1.34"}, "bader_charges_e": {"C113": 0.0, "C145": 1.85, "F147": -0.68, "sum over the atoms from the gas": -0.03}, "moments_muB": {"cell": 0.0, "C124": 0.36, "C127": 0.36, "C121": -0.36, "C119": 0.35}, "gap_eV": {"r²SCAN+rVV10": 1.78, "HSE06-D3(BJ)": 2.59}, "dipole_e_Å": -1.4}, {"state": "the saddle", "is": "a saddle", "energy_eV": 1.43, "lengths_Å": {"F147–C145": 1.74, "C113–F147": 1.62}, "imaginary_wavenumber_per_cm": 780, "stiff_vibrations_per_cm": [1321, 1478, 1825], "bonded_neighbours_Å": {"C113": "C102 1.51, C98 1.51, C116 1.52, F147 1.62", "C145": "H146 1.23, F149 1.30, F148 1.30, F147 1.74", "F147": "C113 1.62, C145 1.74"}, "bader_charges_e": {"C113": 0.22, "C145": 1.52, "F147": -0.53, "sum over the atoms from the gas": 0.01}, "moments_muB": {"cell": 0.0, "C121": -0.36, "C124": 0.36, "C115": 0.34, "C114": -0.34}, "gap_eV": {"r²SCAN+rVV10": 1.45, "HSE06-D3(BJ)": 2.31}, "dipole_e_Å": -1.15}, {"state": "the path's end", "is": "a minimum", "energy_eV": -0.7, "lengths_Å": {"F147–C145": 2.83, "C113–F147": 1.38}, "stiff_vibrations_per_cm": [3094], "bonded_neighbours_Å": {"C113": "F147 1.38, C98 1.52, C102 1.52, C116 1.61", "C145": "F148 1.30, F149 1.31", "F147": "C113 1.38"}, "bader_charges_e": {"C113": 0.6, "C145": 1.36, "F147": -0.68, "sum over the atoms from the gas": -0.57}, "moments_muB": {"cell": 0.0, "C121": -0.37, "C124": 0.37, "C118": -0.36, "C119": 0.36}, "gap_eV": {"r²SCAN+rVV10": 1.88, "HSE06-D3(BJ)": 2.69}, "dipole_e_Å": -1.39, "other_bonds_since_the_reactants": "C116–H146 formed, and C145–H146 parted"}]}, "structures": {"about": "Positions in Å of the reacting groups and the atoms that hold them, with the vacuum along +z. The minima and saddles are r²SCAN+rVV10's. The slab is periodic in its plane, so two bonded atoms may be printed a cell apart.", "the path's start": "C98 6.29 8.74 12.35; C102 8.81 8.74 12.35; C113 7.55 8.26 13.02; C116 7.55 6.87 13.01; C145 7.77 9.68 16.06; H146 7.80 8.60 16.16; F147 6.63 10.07 15.45; F148 8.80 10.12 15.31; F149 7.84 10.29 17.24", "the saddle": "C98 6.30 8.74 12.34; C102 8.80 8.74 12.34; C113 7.55 8.28 13.05; C116 7.55 6.77 13.15; C145 7.51 7.67 15.73; H146 7.52 6.87 14.80; F147 7.55 8.94 14.53; F148 8.56 8.00 16.41; F149 6.43 8.02 16.36", "the path's end": "C98 6.30 8.74 12.34; C102 8.79 8.74 12.34; C113 7.55 8.36 13.13; C116 7.55 6.76 13.14; C145 8.62 7.28 16.43; H146 7.56 6.35 14.15; F147 7.55 8.92 14.40; F148 9.61 8.11 16.59; F149 7.65 7.77 17.16"}, "notes_on_the_results": {"doubts": ["In r²SCAN+rVV10 this slab is slightly lower with weak magnetic moments, which may be an artefact of the functional.", "The single point of the lowest product has a force of 0.16 eV/Å, where the run that made its structure had 0.03.", "By the path's end, C145–H146 parted too. The search didn't ask for that, and the energies include it."]}, "run_times": ["search for the step's paths with the learned potential PET-MAD and D3(BJ) (149 atoms): 4,793 s on 16 vCPUs (AMD EPYC).", "starts for a second search with the learned potential PET-MAD and D3(BJ) (149 atoms): 456 s on 8 vCPUs (AMD EPYC).", "searches for saddles and their ends with a learned potential, and not DFT (149 atoms): 55 s on one shared H100.", "r²SCAN+rVV10 relaxation in VASP, with the learned potential PET-MAD choosing the steps, 9 runs (144 to 149 atoms): 421 to 5,724 s each on 32 vCPUs (AMD EPYC, Intel Xeon).", "r²SCAN+rVV10 single point in VASP, after a rough start in RPBE, 12 runs (144 to 149 atoms): 1,417 to 4,001 s each on 32 vCPUs (AMD EPYC, Intel Xeon).", "r²SCAN+rVV10 relaxation of a molecule in VASP, with the learned potential PET-MAD choosing the steps (5 atoms): 305 s on 8 vCPUs (AMD EPYC).", "r²SCAN+rVV10 single point of a molecule in VASP, after a rough start in RPBE (5 atoms): 122 s on 8 vCPUs (AMD EPYC).", "r²SCAN+rVV10 search for saddles and their ends in VASP, with the learned potential PET-MAD choosing the steps (149 atoms): 23,053 s on 32 vCPUs (AMD EPYC).", "rev-vdW-DF2 single point in VASP, after a rough start in RPBE, 5 runs (144 to 149 atoms): 781 to 1,347 s each on 32 vCPUs (AMD EPYC).", "RPBE single point in VASP, after a rough start in RPBE, 5 runs (144 to 149 atoms): 893 to 1,447 s each on 32 vCPUs (AMD EPYC, Intel Xeon).", "HSE06-D3(BJ) single point in VASP, after a rough start in RPBE, 5 runs (144 to 149 atoms): 4,654 to 8,432 s each on 32 vCPUs (AMD EPYC).", "rev-vdW-DF2 single point of a molecule in VASP, after a rough start in RPBE (5 atoms): 44 s on 8 vCPUs (Intel Xeon).", "RPBE single point of a molecule in VASP, after a rough start in RPBE (5 atoms): 19 s on 8 vCPUs (Intel Xeon).", "HSE06-D3(BJ) single point of a molecule in VASP, after a rough start in RPBE (5 atoms): 35 s on 8 vCPUs (Intel Xeon).", "r²SCAN+rVV10 force constants by finite differences in VASP, 4 runs (144 to 149 atoms): 6,154 to 13,902 s each on 32 vCPUs (AMD EPYC).", "r²SCAN+rVV10 force constants by finite differences in VASP (5 atoms): 660 s on 8 vCPUs (AMD EPYC)."]}